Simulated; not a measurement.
{"material": "Os(0001) on Si₂N₂O(010) (sinoite structure)", "family": "metal films on covalent crystals", "design": {"metal": "Os(0001)", "substrate": "Si2N2O(010)"}, "interface": "Os(0001) on Si₂N₂O(010) (sinoite structure)", "metal_structure": "hcp", "model": "A clean film on a clean face, at 0 K. It is strained to a common cell with at least six of its atoms to a layer, and never to a smaller one or a multiple of that, even where the two lattices match, so it usually meets the face at many different sites. The work of adhesion is the work to part them, or twice the metal's surface energy if that is less. The contact angle follows from it by the Young–Dupré equation.", "method": "r²SCAN+rVV10 with PAW at 450 eV, in the DFT code. The learned potential PET-MAD searched for the face's reconstruction and the film's placing, and DFT relaxed the lowest that it found, with the ceramic's lower half held and the film's outer layers rigid. There is no dipole correction. Each material's crystal and surface energy, and an insulator's band edges, were calculated once beforehand, and aren't among this design's timed runs.", "check_against_measurements": {"summary": "This method failed its check. The work of adhesion was compared with published wetting, mostly read at second hand. Nearly all is of liquid drops, whose works were divided by 0.78, the median ratio of the liquids' measured tensions to the calculated surface energies. On 27 pairs, changes were 0.65 J/m² off, where 0.45 was allowed and predicting none gives 0.61, and the values were 0.7 J/m² too high on average, perhaps because the measured faces were oxidised. Changes of metal on one crystal were 0.44 off, against 0.70, and changes of crystal 0.92, against 0.36. The angle was not scored, and the height and the barrier are unchecked. Only six of the listed crystals were compared, and no film of Sb, Bi or a compound.", "properties": {}}, "work_of_adhesion_J_per_m2": 2.56, "work_to_part_J_per_m2": 2.56, "work_to_part_before_sides_relax_J_per_m2": 3.93, "work_to_part_by_PET_MAD_J_per_m2": 1.9, "given_back_as_sides_relax_J_per_m2": {"film": 0.12, "ceramic": 1.25}, "contact_angle_degrees": 107, "metal_surface_energy_J_per_m2": 3.64, "ceramic_surface_energy_mean_of_both_faces_J_per_m2": 2.42, "first_layer_above_highest_ceramic_atom_angstrom": 1.87, "first_layer_to_nearest_ceramic_atom": {"Os–N": {"least_angstrom": 2.06, "mean_angstrom": 2.71, "film_atoms": 13, "film_atoms_near_the_least": 6, "near_means_within_angstrom": 0.35}, "Os–Si": {"least_angstrom": 2.36, "mean_angstrom": 2.92, "film_atoms": 13, "film_atoms_near_the_least": 6, "near_means_within_angstrom": 0.35}, "Os–O": {"least_angstrom": 2.22, "mean_angstrom": 3.33, "film_atoms": 13, "film_atoms_near_the_least": 1, "near_means_within_angstrom": 0.35}}, "in_the_top_angstrom_of_a_cell_of_the_bare_face": "2 N, 2 O and 2 Si", "area_angstrom2": 85.9, "film_principal_strains": [0.04, -0.0157], "angle_as_laid_between_film_shortest_in_plane_bond_and_face_shortest_repeat_degrees": 14.7, "k_mesh": [3, 3, 1], "electron_barrier_with_HSE06_edges_eV": 4.21, "ceramic_HSE06_gap_on_its_mesh_eV": 6.68, "barrier_range_over_the_middle_atoms_eV": 0.33, "barrier_definition": "The bulk's HSE06 conduction edge, lined up on the electrostatic potential at the slab's middle atoms, less the slab's r²SCAN+rVV10 Fermi level. The range is the span of those atoms' line-ups. That span is between single sites of a thin, relaxed slab, and isn't the mean's error. In 173 test designs the innermost atoms alone moved the mean by at most about 0.25 eV.", "bulk_HSE06_and_r2SCAN_edges_seconds_on_16_CPUs": 11, "crystals": ["Si₂N₂O is indexed in Cmc21, with a = 8.867 Å, b = 5.481 Å, c = 4.845 Å, as DFT relaxed it. It started from the Crystallography Open Database's entry 2000185, which PET-MAD relaxed first."], "structure_relaxed_by_PET_MAD": {"cell_angstrom": [[0.0, -9.69, 0.0], [8.867, -4.845, 0.0], [0.0, 0.0, 26.339]], "elements": ["N", "N", "N", "N", "Si", "Si", "Si", "Si", "O", "O", "O", "O", "Si", "Si", "Si", "Si", "N", "N", "N", "N", "N", "N", "N", "N", "Si", "Si", "Si", "Si", "O", "O", "O", "O", "Si", "Si", "Si", "Si", "N", "N", "N", "N", "N", "N", "N", "N", "Si", "Si", "Si", "Si", "O", "O", "O", "O", "Si", "Si", "Si", "Si", "N", "N", "N", "N", "Os", "Os", "Os", "Os", "Os", "Os", "Os", "Os", "Os", "Os", "Os", "Os", "Os", "Os", "Os", "Os", "Os", "Os", "Os", "Os", "Os", "Os", "Os", "Os", "Os", "Os", "Os", "Os", "Os", "Os", "Os", "Os", "Os", "Os", "Os", "Os", "Os", "Os", "Os", "Os", "Os", "Os", "Os", "Os", "Os", "Os", "Os", "Os", "Os", "Os", "Os", "Os"], "positions_angstrom": [[2.544, -5.568, 5.5], [2.544, -10.413, 5.5], [6.322, -5.568, 5.5], [6.322, -10.413, 5.5], [2.965, -7.06, 5.893], [2.965, -2.215, 5.893], [5.901, -7.06, 5.892], [5.901, -11.905, 5.892], [4.433, -7.669, 5.568], [4.433, -2.824, 5.568], [8.867, -4.967, 6.425], [8.867, -9.812, 6.425], [1.602, -9.708, 6.689], [1.602, -4.863, 6.689], [7.265, -9.708, 6.689], [7.265, -4.863, 6.689], [2.018, -8.028, 6.904], [2.018, -3.183, 6.904], [6.849, -8.028, 6.904], [6.849, -12.873, 6.904], [6.95, -5.59, 8.267], [6.95, -10.435, 8.267], [1.917, -5.59, 8.267], [1.917, -10.435, 8.267], [7.304, -7.266, 8.415], [7.304, -12.11, 8.415], [1.562, -7.265, 8.415], [1.562, -2.42, 8.415], [0.0, -2.687, 8.77], [0.0, -7.532, 8.77], [4.433, -5.129, 9.2], [4.431, -9.906, 9.148], [6.007, -9.655, 9.482], [6.012, -4.857, 9.513], [2.848, -9.704, 9.511], [2.852, -4.866, 9.507], [6.404, -7.996, 9.681], [6.336, -12.857, 9.626], [2.479, -8.033, 9.674], [2.5, -3.192, 9.629], [2.462, -5.665, 11.001], [2.497, -10.472, 11.016], [6.404, -5.572, 11.052], [6.346, -10.409, 10.99], [2.887, -7.311, 11.195], [2.804, -2.453, 11.163], [6.061, -7.246, 11.215], [5.942, -12.072, 11.114], [4.478, -7.509, 11.465], [4.389, -2.678, 11.469], [8.893, -4.732, 11.433], [8.861, -10.117, 12.174], [1.471, -9.717, 12.205], [1.671, -4.943, 12.339], [7.236, -9.784, 12.309], [7.422, -4.643, 12.142], [2.115, -8.117, 12.543], [1.881, -3.262, 12.322], [6.935, -8.079, 12.506], [6.891, -12.698, 12.346], [3.232, -8.525, 14.386], [4.009, -11.146, 14.436], [6.725, -11.999, 14.294], [9.539, -12.671, 14.404], [4.65, -13.772, 14.456], [7.384, -14.584, 14.478], [10.121, -15.283, 14.454], [5.305, -16.345, 14.479], [7.989, -17.127, 14.373], [10.838, -17.802, 14.38], [5.989, -18.913, 14.333], [8.782, -19.766, 14.424], [2.584, -15.591, 14.41], [10.606, -13.756, 16.513], [2.442, -11.519, 16.528], [5.178, -12.254, 16.491], [7.878, -12.991, 16.487], [3.083, -14.122, 16.495], [5.796, -14.869, 16.548], [8.555, -15.642, 16.547], [3.776, -16.751, 16.525], [6.52, -17.485, 16.511], [9.236, -18.215, 16.476], [4.473, -9.657, 16.499], [7.16, -10.404, 16.454], [9.919, -20.843, 16.515], [3.32, -8.546, 18.684], [4.002, -11.155, 18.684], [6.73, -11.9, 18.684], [9.458, -12.645, 18.684], [4.684, -13.764, 18.684], [7.412, -14.509, 18.684], [10.14, -15.254, 18.684], [5.366, -16.372, 18.684], [8.094, -17.118, 18.684], [10.822, -17.863, 18.684], [6.048, -18.981, 18.684], [8.776, -19.726, 18.684], [2.638, -15.627, 18.684], [10.595, -13.764, 20.839], [2.41, -11.527, 20.839], [5.138, -12.273, 20.839], [7.867, -13.018, 20.839], [3.092, -14.136, 20.839], [5.82, -14.882, 20.839], [8.549, -15.627, 20.839], [3.774, -16.745, 20.839], [6.502, -17.49, 20.839], [9.231, -18.236, 20.839], [4.456, -9.664, 20.839], [7.184, -10.409, 20.839], [9.913, -20.845, 20.839]]}, "structure_relaxed_by_DFT": {"cell_angstrom": [[0.0, -9.69, 0.0], [8.867, -4.845, 0.0], [0.0, 0.0, 26.339]], "elements": ["N", "N", "N", "N", "Si", "Si", "Si", "Si", "O", "O", "O", "O", "Si", "Si", "Si", "Si", "N", "N", "N", "N", "N", "N", "N", "N", "Si", "Si", "Si", "Si", "O", "O", "O", "O", "Si", "Si", "Si", "Si", "N", "N", "N", "N", "N", "N", "N", "N", "Si", "Si", "Si", "Si", "O", "O", "O", "O", "Si", "Si", "Si", "Si", "N", "N", "N", "N", "Os", "Os", "Os", "Os", "Os", "Os", "Os", "Os", "Os", "Os", "Os", "Os", "Os", "Os", "Os", "Os", "Os", "Os", "Os", "Os", "Os", "Os", "Os", "Os", "Os", "Os", "Os", "Os", "Os", "Os", "Os", "Os", "Os", "Os", "Os", "Os", "Os", "Os", "Os", "Os", "Os", "Os", "Os", "Os", "Os", "Os", "Os", "Os", "Os", "Os", "Os", "Os"], "positions_angstrom": [[2.544, -5.568, 5.5], [2.544, -10.413, 5.5], [6.322, -5.568, 5.5], [6.322, -10.413, 5.5], [2.965, -7.06, 5.893], [2.965, -2.215, 5.893], [5.901, -7.06, 5.892], [5.901, -11.905, 5.892], [4.433, -7.669, 5.568], [4.433, -2.824, 5.568], [8.867, -4.967, 6.425], [8.867, -9.812, 6.425], [1.602, -9.708, 6.689], [1.602, -4.863, 6.689], [7.265, -9.708, 6.689], [7.265, -4.863, 6.689], [2.018, -8.028, 6.904], [2.018, -3.183, 6.904], [6.849, -8.028, 6.904], [6.849, -12.873, 6.904], [6.95, -5.59, 8.267], [6.95, -10.435, 8.267], [1.917, -5.59, 8.267], [1.917, -10.435, 8.267], [7.304, -7.266, 8.415], [7.304, -12.11, 8.415], [1.562, -7.265, 8.415], [1.562, -2.42, 8.415], [0.0, -2.687, 8.77], [0.0, -7.532, 8.77], [4.434, -5.138, 9.185], [4.432, -9.92, 9.146], [6.004, -9.653, 9.476], [6.008, -4.86, 9.509], [2.849, -9.71, 9.507], [2.856, -4.87, 9.496], [6.398, -7.992, 9.679], [6.318, -12.853, 9.619], [2.489, -8.038, 9.668], [2.508, -3.194, 9.625], [2.458, -5.675, 10.976], [2.482, -10.477, 11.011], [6.39, -5.567, 11.056], [6.35, -10.405, 10.98], [2.888, -7.314, 11.19], [2.792, -2.454, 11.158], [6.056, -7.239, 11.21], [5.923, -12.06, 11.1], [4.48, -7.518, 11.479], [4.377, -2.65, 11.509], [8.878, -4.676, 11.371], [8.868, -10.096, 12.202], [1.435, -9.713, 12.175], [1.701, -4.962, 12.331], [7.232, -9.781, 12.301], [7.426, -4.633, 12.136], [2.103, -8.124, 12.527], [1.891, -3.277, 12.321], [6.938, -8.063, 12.515], [6.866, -12.687, 12.334], [3.236, -8.529, 14.373], [4.048, -11.16, 14.413], [6.737, -12.01, 14.28], [9.573, -12.674, 14.38], [4.654, -13.77, 14.435], [7.411, -14.588, 14.484], [10.128, -15.288, 14.449], [5.339, -16.369, 14.45], [8.006, -17.124, 14.35], [10.851, -17.801, 14.377], [6.0, -18.921, 14.324], [8.799, -19.775, 14.424], [2.613, -15.587, 14.404], [10.615, -13.759, 16.488], [2.449, -11.524, 16.499], [5.185, -12.261, 16.462], [7.89, -12.992, 16.468], [3.084, -14.134, 16.474], [5.809, -14.874, 16.497], [8.569, -15.638, 16.515], [3.792, -16.754, 16.502], [6.542, -17.496, 16.486], [9.251, -18.213, 16.459], [4.48, -9.667, 16.459], [7.175, -10.417, 16.449], [9.932, -20.847, 16.49], [3.327, -8.554, 18.608], [4.009, -11.162, 18.608], [6.737, -11.908, 18.608], [9.465, -12.653, 18.608], [4.691, -13.771, 18.608], [7.419, -14.516, 18.608], [10.147, -15.262, 18.608], [5.373, -16.38, 18.608], [8.101, -17.125, 18.608], [10.829, -17.871, 18.608], [6.055, -18.989, 18.608], [8.783, -19.734, 18.608], [2.644, -15.634, 18.608], [10.602, -13.771, 20.763], [2.417, -11.535, 20.763], [5.145, -12.28, 20.763], [7.874, -13.026, 20.763], [3.099, -14.144, 20.763], [5.827, -14.889, 20.763], [8.556, -15.634, 20.763], [3.781, -16.753, 20.763], [6.51, -17.498, 20.763], [9.238, -18.243, 20.763], [4.463, -9.672, 20.763], [7.192, -10.417, 20.763], [9.92, -20.852, 20.763]]}, "run_times": ["search of a film's placings with PET-MAD (112 atoms): 75 s on 16 vCPUs (AMD EPYC).", "r²SCAN+rVV10 relaxation of a slab, 5 runs (52 to 112 atoms): 58 to 286 s each on 16 vCPUs (AMD EPYC, Intel Xeon).", "r²SCAN+rVV10 levels of a slab (112 atoms): 64 s on 16 vCPUs (Intel Xeon)."]}